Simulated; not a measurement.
{"formula": "Ta2MnCo3", "space_group": "R-3m", "property": "Bader charges", "method": {"name": "r²SCAN, with Bader's analysis of the density", "program": "our DFT code", "known_error": "In our tests on over 100 crystals, our DFT code's and VASP's mean charges of an element differed by 0.01 e in the median, and by about 0.3 e at most, in perchlorates, where our DFT code's match a calculation with all the electrons."}, "notes": ["A Bader charge is not an oxidation state: in a salt it's usually smaller, and in an alloy it also counts how the atoms share the space.", "Our own script averages the atoms' charges, and gives any maximum of the density on a bond between two like atoms of a non-metal or metalloid to those atoms.", "Electrons between the atoms, as in an electride, count as an atom's unless the density has a maximum there.", "The values leave out spin–orbit coupling.", "The remaining notes are on the crystal's structure and ground state.", "r²SCAN puts the magnetic metals Cr, Fe and Co too low in energy beside many of their compounds, so one that has been made can seem unstable, most of all where that element is among its competing phases.", "r²SCAN can give a metal moments that are too large, or that the real one lacks, and can choose the wrong order."], "caution": "The crystal's structure or ground state is in some doubt; see the notes after the results.", "structure": {"cell": {"a": 4.813, "c": 11.537}, "sites": [["Ta", "6c", 0, 0, 0.3714], ["Mn", "3a", 0, 0, 0], ["Co", "9d", 0.5, 0, 0.5]], "relaxed_in": "r²SCAN", "starting_structure": "a calculated one from the Alexandria database"}, "values": {"mean_charges_e": {"Ta": 0.98, "Mn": 0.03, "Co": -0.66}, "mean_basin_volumes_Å3": {"Ta": 14.4, "Mn": 11.1, "Co": 12.4}}, "ground_state": {"method": "r²SCAN", "program": "our DFT code", "energy_above_hull_meV_per_atom": 135, "magnetic_order": "ferromagnetic", "kind_of_order_is_decided_in_this_method": false}, "notes_on_the_results": {"notes": ["The remaining notes are on the crystal's structure and ground state.", "The magnetic order is undecided, since the lowest states are too close to rank with confidence."]}, "run_times": {"this_property": ["Our DFT code, r²SCAN single point with Bader charges (6 atoms, 1,400 k-points, spin-polarised): 1.8 min on 4 vCPUs (AMD EPYC)."]}}